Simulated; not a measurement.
{"formula": "ScSbSe3", "space_group": "R3m", "property": "point defect", "of": {"defect": "Mg on Sc's site"}, "method": {"name": "r²SCAN+rVV10 supercell at one k-point, searched from several starting structures in PBEsol, corrected for its size, and set against HSE06's band edges", "program": "VASP 6.6.1, with our DFT code for the band edges and the permittivity, and pydefect 0.10.1 for the correction", "known_error": "Twenty-four acceptors' levels were 0.26 eV from measured ones on average, and mostly too deep; formation energies were 0.5 eV off for Schottky and Frenkel pairs, nearly all in halides, and a like calculation of neutral oxygen vacancies was 0.8 eV off."}, "notes": ["Charges from +1 to −1 were calculated, in a supercell of 50 atoms whose images lie 10.4 Å apart. There, at one mean-value k-point, away from Γ, VASP relaxed nine defect structures with PBEsol, and then, with r²SCAN+rVV10, the best at each charge that the defect held. A relaxation stops, often at its first step in the second functional, once it is predicted to gain under 4 meV more in the first or 8 meV in the second, and that gain is counted. One that runs out of steps may have up to 50 meV left. The size correction (after Kumagai and Oba) uses a static permittivity of 12 to 53 by axis.", "Only the nearest neighbours are listed, so longer bonds may be left out.", "The remaining notes are on the crystal's structure and ground state.", "Without spin–orbit coupling, a narrow gap in r²SCAN+rVV10 of a compound of Sb, Te, Hg or Tl can be too wide as well as too narrow.", "With spin–orbit coupling a gap in r²SCAN+rVV10 is usually too narrow, so it needn't be nearer the real one than the gap without."], "caution": "Some of these results are doubtful; see the notes after them.", "structure": {"cell": {"a": 3.935, "c": 28.501}, "sites": [["Sc", "3a", 0, 0, 0], ["Sb", "3a", 0, 0, 0.2031], ["Se", "3a", 0, 0, 0.38], ["Se", "3a", 0, 0, 0.6077], ["Se", "3a", 0, 0, 0.8157]], "relaxed_in": "r²SCAN+rVV10", "starting_structure": "a calculated one, made by putting other elements into a structure from the Materials Project or the Crystallography Open Database and relaxing it with the learned potential PET-OMat"}, "values": {"host_band_gap_eV": 1.24, "stable_charges": [0, -1], "transition_levels": [{"charges": "0/-1", "above_valence_band_eV": 0.01, "below_conduction_band_eV": 1.23, "kind": "shallow acceptor"}], "formation_energy_with_fermi_level_at_valence_band_top_eV": {"0": 0.41, "-1": 0.41}, "formation_energy_with_fermi_level_in_mid_gap_eV": -0.2, "growth_for_these_energies": {"favours_the_defect": "most", "chemical_potentials_from_elements_at_0_K_eV": {"Mg": -2.88, "Sc": -4.84}, "in_equilibrium_with": ["the phases into which the crystal would decompose, in its place", "solid Sc₂Se₃ from the Materials Project", "solid MgSe from the Materials Project", "solid MgSe₂ from the Materials Project"]}}, "ground_state": {"method": "r²SCAN+rVV10", "program": "our DFT code", "energy_above_hull_meV_per_atom": 41, "magnetic_order": "none"}, "notes_on_the_results": {"notes": ["Aligned by the mean electrostatic potential, HSE06's valence-band top lies 0.09 eV below r²SCAN+rVV10's, and its conduction-band bottom 0.05 eV above r²SCAN+rVV10's, whose gap is 1.10 eV with the supercell's settings. These values leave out spin–orbit coupling, which narrows the ground state's gap by 0.26 eV. Unless it is said below, a deep level stays put while those edges move, so its depth changes by that edge's shift.", "The level (0/−1) is shallow: no deeper state of its hole was found by a search that began in PBEsol, and a hydrogen-like model with a calculated band mass of 0.77 free-electron masses binds it by roughly 0.01 eV.", "At a charge of −1, it has 6 Se at 2.61 to 2.94 Å, where Sc had 6 Se at 2.63 to 2.83 Å.", "These energies put the crystal 41 meV per atom above its competing phases of other formulas, so it is taken as level with them, which narrows the chemical potentials' range or fixes them.", "With the Fermi level at the valence-band top, the formation energy is 2.06 eV at a charge of +1. By these runs that charge is never stable, and in a larger cell the defect may not keep it.", "With the Fermi level less than 0.82 eV below the conduction-band bottom its energy is below zero, so it would form until it had pushed the Fermi level back.", "The remaining notes are on the crystal's structure and ground state.", "Another structure of this formula, one from Alexandria in space group P2_1/m, lies 14 meV per atom below the crystal."]}, "run_times": {"this_property": ["Our DFT code, r²SCAN single point, 2 runs (5 atoms): 6 s (100 k-points) and 7 s (392 k-points) on 4 vCPUs (AMD EPYC).", "Our DFT code, r²SCAN single point with band energies, 4 runs (5 atoms, 100 k-points): from 7 s (bands at 60 k-points) to 9 s (bands at 19 k-points) on 4 vCPUs (AMD EPYC), summing to 31 s.", "Our DFT code, HSE06 single point with band energies (5 atoms, 121 k-points, bands at 3 k-points): 56 s on 16 vCPUs (AMD EPYC).", "Our DFT code, r²SCAN single point with band energies (5 atoms, 169 k-points, bands at 4 k-points): 7 s on 4 vCPUs (AMD EPYC).", "Our DFT code, r²SCAN DFPT Γ-point phonons, permittivity and Born charges with their ground state (5 atoms, 242 k-points, further k-points of its own for the field's response): 38 s on 16 vCPUs (AMD EPYC).", "pydefect, finite-size charge corrections, 8 runs: 2 to 4 s each on 4 vCPUs, summing to 21 s.", "Its runs, timed or not, include those on the perfect crystal, and any on an element, but not those behind its hull of competing phases."]}}